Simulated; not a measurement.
{"formula": "C12H8ClNO5S", "space_group": "P-1", "property": "electric field gradients and quadrupole couplings", "method": {"name": "r²SCAN+rVV10", "program": "dft", "known_error": "In our tests on 74 crystals, 83 quadrupole couplings of various elements lay typically 10% from the measured ones, and within 25% four times in five, though small ones can be far off."}, "notes": ["The gradients are for atoms at rest. Vzz is the tensor's principal value of largest size. A coupling is the size of eQVzz/h, for the isotope's tabulated quadrupole moment Q (Stone, IAEA, INDC(NDS)-0833, 2021). A site's number counts its element's sites in the structure's order.", "Our tests had no ²H, and no ¹⁴N in a molecule. Where water or a CH₃, NH₃ or NH₄ group turns, a measured coupling is an average, and can be far smaller.", "The remaining notes are on the crystal's structure and ground state.", "In a crystal of molecules, the gap in r²SCAN+rVV10 was typically 35 to 45% narrower than by G₀W₀ in our tests."], "caution": "Some of these results are doubtful; see the notes after them.", "structure": {"cell": {"a": 7.507, "b": 8.461, "c": 10.583, "alpha": 67.7, "beta": 90.09, "gamma": 88.26}, "sites": [["C", "2i", -0.0042, 0.0258, 0.1785], ["C", "2i", 0.0305, 0.8076, 0.8313], ["C", "2i", 0.1033, 0.3108, 0.1316], ["C", "2i", 0.1644, 0.9794, 0.148], ["C", "2i", 0.2584, 0.3514, 0.6218], ["C", "2i", 0.2557, 0.2682, 0.5313], ["C", "2i", 0.2715, 0.2594, 0.1048], ["C", "2i", 0.3032, 0.0933, 0.1123], ["C", "2i", 0.4205, 0.3703, 0.677], ["C", "2i", 0.4099, 0.2049, 0.4926], ["C", "2i", 0.4283, 0.7771, 0.4514], ["C", "2i", 0.426, 0.6948, 0.3604], ["H", "2i", 0.0745, 0.4396, 0.1255], ["H", "2i", 0.1119, 0.0627, 0.7938], ["H", "2i", 0.1366, 0.402, 0.6486], ["H", "2i", 0.305, 0.8242, 0.4795], ["H", "2i", 0.3784, 0.3488, 0.0767], ["H", "2i", 0.4051, 0.1433, 0.4198], ["H", "2i", 0.4337, 0.0539, 0.0895], ["H", "2i", 0.4264, 0.4372, 0.746], ["O", "2i", 0.0337, 0.6975, 0.1475], ["O", "2i", 0.2398, 0.6016, 0.8338], ["O", "2i", 0.2593, 0.666, 0.3139], ["O", "2i", 0.314, 0.8667, 0.7457], ["O", "2i", 0.3444, 0.7654, 0.0697], ["N", "2i", 0.2078, 0.7548, 0.8017], ["S", "2i", 0.2005, 0.7693, 0.1575], ["Cl", "2i", 0.0514, 0.2412, 0.4661]], "relaxed_in": "r²SCAN+rVV10", "starting_structure": "a measured one from the Crystallography Open Database"}, "values": {"sites": {"C1": {"Vzz_1e21_V_per_m2": 3.34, "asymmetry": 0.26}, "C2": {"Vzz_1e21_V_per_m2": -2.96, "asymmetry": 0.7}, "C3": {"Vzz_1e21_V_per_m2": 3.85, "asymmetry": 0.29}, "C4": {"Vzz_1e21_V_per_m2": -2.08, "asymmetry": 0.16}, "C5": {"Vzz_1e21_V_per_m2": 2.7, "asymmetry": 0.27}, "C6": {"Vzz_1e21_V_per_m2": -3.57, "asymmetry": 0.76}, "C7": {"Vzz_1e21_V_per_m2": 3.18, "asymmetry": 0.11}, "C8": {"Vzz_1e21_V_per_m2": 3.75, "asymmetry": 0.26}, "C9": {"Vzz_1e21_V_per_m2": 2.92, "asymmetry": 0.19}, "C10": {"Vzz_1e21_V_per_m2": 2.51, "asymmetry": 0.19}, "C11": {"Vzz_1e21_V_per_m2": 2.56, "asymmetry": 0.14}, "C12": {"Vzz_1e21_V_per_m2": -3.75, "asymmetry": 0.99}, "H1": {"Vzz_1e21_V_per_m2": 2.75, "asymmetry": 0.03, "isotope": "2H", "quadrupole_coupling_size_MHz": 0.19, "highest_NQR_line_MHz": 0.144}, "H2": {"Vzz_1e21_V_per_m2": 2.81, "asymmetry": 0.04, "isotope": "2H", "quadrupole_coupling_size_MHz": 0.194, "highest_NQR_line_MHz": 0.147}, "H3": {"Vzz_1e21_V_per_m2": 2.83, "asymmetry": 0.07, "isotope": "2H", "quadrupole_coupling_size_MHz": 0.196, "highest_NQR_line_MHz": 0.15}, "H4": {"Vzz_1e21_V_per_m2": 2.9, "asymmetry": 0.05, "isotope": "2H", "quadrupole_coupling_size_MHz": 0.2, "highest_NQR_line_MHz": 0.153}, "H5": {"Vzz_1e21_V_per_m2": 2.86, "asymmetry": 0.06, "isotope": "2H", "quadrupole_coupling_size_MHz": 0.198, "highest_NQR_line_MHz": 0.151}, "H6": {"Vzz_1e21_V_per_m2": 2.87, "asymmetry": 0.06, "isotope": "2H", "quadrupole_coupling_size_MHz": 0.198, "highest_NQR_line_MHz": 0.152}, "H7": {"Vzz_1e21_V_per_m2": 2.83, "asymmetry": 0.05, "isotope": "2H", "quadrupole_coupling_size_MHz": 0.196, "highest_NQR_line_MHz": 0.149}, "H8": {"Vzz_1e21_V_per_m2": 2.83, "asymmetry": 0.06, "isotope": "2H", "quadrupole_coupling_size_MHz": 0.196, "highest_NQR_line_MHz": 0.15}, "O1": {"Vzz_1e21_V_per_m2": 11.5, "asymmetry": 0.04, "isotope": "17O", "quadrupole_coupling_size_MHz": 7.12, "highest_NQR_line_MHz": 2.14}, "O2": {"Vzz_1e21_V_per_m2": -22.4, "asymmetry": 0.62, "isotope": "17O", "quadrupole_coupling_size_MHz": 13.9, "highest_NQR_line_MHz": 3.91}, "O3": {"Vzz_1e21_V_per_m2": 16.6, "asymmetry": 0.92, "isotope": "17O", "quadrupole_coupling_size_MHz": 10.3, "highest_NQR_line_MHz": 2.75}, "O4": {"Vzz_1e21_V_per_m2": -22.3, "asymmetry": 0.64, "isotope": "17O", "quadrupole_coupling_size_MHz": 13.8, "highest_NQR_line_MHz": 3.88}, "O5": {"Vzz_1e21_V_per_m2": 11.1, "asymmetry": 0.13, "isotope": "17O", "quadrupole_coupling_size_MHz": 6.9, "highest_NQR_line_MHz": 2.06}, "N": {"Vzz_1e21_V_per_m2": -2.39, "asymmetry": 0.05, "isotope": "14N", "quadrupole_coupling_size_MHz": 1.18, "highest_NQR_line_MHz": 0.903}, "S": {"Vzz_1e21_V_per_m2": 7.58, "asymmetry": 0.07, "isotope": "33S", "quadrupole_coupling_size_MHz": 12.7, "highest_NQR_line_MHz": 6.36}, "Cl": {"Vzz_1e21_V_per_m2": 34.7, "asymmetry": 0.13, "Vzz_axis": "towards a neighbouring C", "isotope": "35Cl", "quadrupole_coupling_size_MHz": 68.5, "highest_NQR_line_MHz": 34.3}}}, "ground_state": {"method": "r²SCAN+rVV10", "program": "dft", "energy_above_hull_meV_per_atom": 400, "magnetic_order": "none"}, "notes_on_the_results": {"notes": ["By Löwdin's projections, Cl's p orbital along the axis of Vzz holds 1.29 electrons, and the two across it 1.94 each on average. These counts move charge from anions to cations, so they compare only between sites with like neighbours, and to about 0.03 electron. In our tests such counts followed large changes of a gradient, but not always those of about 10%.", "Where the asymmetry is near 1, Vzz's sign and axis say little."]}, "run_times": {"this_property": ["r²SCAN+rVV10 single point with electric field gradients (56 atoms, 72 k-points): 43 s on 16 vCPUs (Intel Xeon).", "r²SCAN+rVV10 single point (56 atoms, 72 k-points): 62 s on 16 vCPUs (Intel Xeon).", "Together these used 28 vCPU-minutes."]}}